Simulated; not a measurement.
{"material": "amorphous C₆₂H₃₈ at 2.084 g/cm³", "family": "covalent amorphous films", "design": {"base": "C", "second": "H", "second_percent": 38, "third": null, "third_percent": 0, "fourth": null, "fourth_percent": 0, "packing": 81}, "nominal_atomic_percent": {"C": 62.0, "H": 38.0}, "method": "One cell of this glass, which learned potentials quenched from the melt and DFT then relaxed. One cell's values scatter about the glass's. Springs hindered gas molecules from forming while it was hot, and where there is Si they also hinder any O from bonding to C or H. The density is an input. So fast a quench leaves far more dangling bonds than a real film has, and the composition may really crystallise or unmix. VASP then calculated the cells in r²SCAN+rVV10 at one k-point, without spin. A cell counts as relaxed if no force is over 0.15 eV/Å. A learned potential proposes how the ions follow a strain or a field, and directions in which it slides are pinned. That can leave one cell's modulus a fifth too high. The moduli are Voigt's averages, an upper bound. Neighbours are counted within 0.4 Å of the sum of their covalent radii but not across four-membered rings, and their means are over the atoms other than hydrogen. The mean bond length averages each kind of bond's median, and leaves out bonds to hydrogen. The formation energy is from the elements' crystals and molecules, whose runs had their own cutoff and k-meshes, with no correction. The electrons' responses are plain r²SCAN's. The spectrum is of independent electrons on a finer mesh, with the empty bands raised by HSE06's shift. The index is at 633 nm, from ε∞ in a finite field, with that spectrum's dispersion. A defect's absorption can pull a cell's index below √ε∞.", "check_against_measurements": {"summary": "Against measurements on deposited films, at their measured densities, this method's mean error, and its root-mean-square error in a change, were: Young's modulus 15% high and 31% (9 cases, and 4 with no value); index 31% high and 76% (10 cases, and 7 with no value); dielectric constant κ 4% low and 23% (13 cases, and 1 with no value). Over amorphous materials of all sorts, they were 1% high and 2% for 50 bond lengths, and 1% high and 13% for 53 coordination numbers. The index did no better than predicting no change. No formation energy or thermal conductivity was compared.", "properties": {"Young's modulus": {"bar": "missed, with an error in a change of 31%, against a bar of 22% and 143% for predicting no change", "least_change_taken_as_resolved": "37%"}, "dielectric constant κ": {"bar": "missed, with an error in a change of 23%, against a bar of 15% and 40% for predicting no change", "least_change_taken_as_resolved": "27%"}, "mean bond length": {"bar": "missed, with an error in a change of 2.7% among films, against a bar of 2% and 22% for predicting no change", "least_change_taken_as_resolved": "4%"}, "mean coordination number": {"bar": "missed, with an error in a change of 13% (15% among films), against a bar of 10% and 69% for predicting no change", "least_change_taken_as_resolved": "17%"}}, "failed": {"refractive index": "an error in a change of 76%, against a bar of 3.5% and 18% for predicting no change"}}, "atoms_in_the_cell": {"C": 85, "H": 52}, "density_g_per_cm3": 2.084, "youngs_modulus_gpa": 205.551, "mean_coordination": 3.412, "mean_bond_length_angstrom": 1.472, "formation_energy_ev_per_atom": 0.193, "pressure_gpa": 11.873, "bulk_modulus_gpa": 152.41, "shear_modulus_gpa": 80.594, "hse06_gap_between_levels_at_gamma_ev": 0.545, "failures": ["It gave no response to a field. The electrons didn't reach self-consistency."], "structure_from_the_learned_potential": {"cubic_cell_side_angstrom": 9.492, "positions_angstrom": {"C": [[0.912, 7.509, 0.058], [0.17, 6.368, 7.114], [2.505, 1.19, 3.986], [8.551, 0.857, 6.233], [3.501, 1.903, 4.614], [8.45, 4.024, 1.714], [8.321, 1.742, 0.768], [8.516, 6.933, 5.141], [6.485, 6.18, 8.506], [4.34, 8.024, 5.523], [1.001, 5.618, 7.962], [2.962, 8.429, 3.148], [5.14, 2.499, 0.604], [7.125, 4.721, 6.483], [1.787, 0.324, 9.366], [2.517, 0.103, 1.09], [6.632, 0.442, 8.759], [0.329, 3.173, 7.441], [6.768, 3.725, 8.701], [1.713, 6.473, 8.85], [4.849, 0.625, 2.048], [0.825, 1.788, 7.69], [1.821, 1.547, 8.66], [6.426, 9.324, 5.632], [4.247, 7.041, 9.31], [6.668, 2.352, 5.313], [8.453, 4.562, 5.767], [8.255, 5.157, 2.697], [4.306, 7.815, 2.911], [4.584, 8.321, 8.56], [8.524, 7.992, 5.94], [5.772, 1.099, 5.565], [0.398, 8.899, 7.665], [4.595, 6.338, 3.113], [4.396, 1.058, 5.338], [2.772, 2.513, 9.008], [0.141, 0.71, 7.133], [0.347, 4.121, 1.132], [1.427, 3.428, 1.906], [1.341, 4.231, 7.853], [3.646, 0.907, 1.225], [8.674, 9.016, 2.474], [2.508, 3.829, 8.564], [1.053, 8.795, 8.874], [6.32, 2.332, 3.818], [8.199, 2.532, 2.079], [6.108, 3.68, 5.915], [2.817, 9.321, 4.165], [9.313, 7.618, 2.401], [3.616, 9.274, 5.433], [5.276, 6.002, 9.081], [3.482, 5.496, 2.524], [6.896, 7.531, 8.409], [6.886, 5.121, 3.355], [5.699, 8.115, 5.578], [4.826, 3.607, 6.691], [6.849, 2.184, 2.603], [6.851, 6.963, 2.075], [5.961, 1.573, 1.489], [3.829, 2.061, 0.437], [2.223, 6.75, 5.441], [6.048, 8.57, 8.6], [9.313, 5.831, 5.755], [3.39, 4.852, 8.955], [9.408, 7.753, 7.042], [7.82, 9.238, 5.864], [7.575, 9.072, 1.399], [4.469, 5.883, 4.603], [1.283, 5.651, 5.259], [1.139, 7.554, 1.564], [7.213, 4.952, 8.04], [8.204, 2.129, 5.601], [7.097, 0.837, 0.7], [4.734, 4.736, 9.252], [5.187, 8.667, 2.281], [6.481, 8.225, 1.897], [9.164, 3.29, 6.053], [2.176, 8.557, 1.931], [3.582, 6.804, 5.31], [5.607, 3.622, 9.384], [0.83, 3.209, 5.101], [3.033, 6.22, 8.988], [5.945, 5.904, 2.496], [8.272, 6.524, 1.954], [1.697, 4.388, 5.109]], "H": [[4.168, 4.851, 4.582], [1.288, 2.353, 1.848], [1.542, 6.588, 1.853], [5.42, 5.924, 5.089], [2.585, 5.599, 3.127], [9.078, 5.145, 3.408], [3.643, 2.943, 4.395], [8.038, 8.53, 0.573], [4.641, 4.588, 7.107], [8.555, 1.947, 4.58], [6.307, 7.24, 5.664], [6.731, 5.678, 6.157], [5.707, 5.291, 1.628], [4.812, 2.872, 7.482], [5.252, 2.379, 3.742], [0.431, 3.031, 4.107], [7.951, 6.896, 4.24], [0.339, 3.699, 0.147], [3.238, 5.722, 1.506], [7.243, 2.815, 8.388], [8.401, 2.42, 9.439], [6.545, 4.119, 3.47], [4.032, 9.176, 8.922], [2.748, 4.236, 5.019], [8.44, 6.299, 0.897], [1.842, 1.59, 3.252], [5.799, 4.178, 5.021], [7.518, 0.501, 8.132], [3.802, 4.455, 2.566], [4.301, 8.166, 7.521], [1.389, 2.323, 5.361], [3.966, 3.388, 6.087], [9.219, 1.136, 0.72], [7.742, 4.22, 0.908], [9.468, 0.251, 2.34], [8.967, 2.223, 2.787], [1.472, 3.752, 2.932], [0.616, 5.162, 0.995], [0.174, 7.375, 3.399], [7.928, 7.755, 8.243], [9.377, 7.202, 9.384], [4.616, 0.981, 3.051], [8.277, 5.108, 8.245], [6.902, 5.596, 4.313], [4.235, 7.302, 0.876], [8.247, 9.191, 3.462], [5.926, 1.186, 8.394], [1.767, 7.66, 5.803], [9.001, 3.302, 8.15], [2.882, 9.394, 6.251], [2.392, 3.628, 1.48], [8.185, 4.393, 4.737]]}}, "structure_relaxed_by_dft": {"cubic_cell_side_angstrom": 9.492, "positions_angstrom": {"C": [[0.919, 7.511, 0.071], [0.202, 6.372, 7.103], [2.484, 1.186, 3.968], [8.556, 0.854, 6.238], [3.487, 1.902, 4.577], [8.439, 4.023, 1.714], [8.309, 1.739, 0.767], [8.546, 6.941, 5.132], [6.503, 6.191, 8.508], [4.332, 8.022, 5.556], [1.045, 5.632, 7.939], [2.966, 8.41, 3.159], [5.124, 2.488, 0.609], [7.137, 4.73, 6.489], [1.776, 0.325, 9.39], [2.514, 0.099, 1.11], [6.614, 0.463, 8.754], [0.342, 3.18, 7.427], [6.756, 3.721, 8.681], [1.734, 6.487, 8.86], [4.85, 0.627, 2.097], [0.833, 1.79, 7.685], [1.812, 1.551, 8.685], [6.411, 9.328, 5.674], [4.257, 7.059, 9.318], [6.661, 2.348, 5.32], [8.459, 4.566, 5.764], [8.277, 5.16, 2.708], [4.324, 7.802, 2.945], [4.574, 8.341, 8.568], [8.527, 7.998, 5.945], [5.761, 1.102, 5.599], [0.416, 8.897, 7.668], [4.608, 6.309, 3.147], [4.39, 1.055, 5.319], [2.756, 2.515, 9.035], [0.166, 0.709, 7.122], [0.325, 4.117, 1.105], [1.411, 3.476, 1.91], [1.367, 4.24, 7.843], [3.621, 0.931, 1.299], [8.681, 9.02, 2.476], [2.514, 3.831, 8.564], [1.044, 8.798, 8.892], [6.321, 2.342, 3.823], [8.197, 2.531, 2.078], [6.116, 3.684, 5.919], [2.78, 9.3, 4.167], [9.313, 7.622, 2.408], [3.597, 9.274, 5.44], [5.299, 6.013, 9.091], [3.502, 5.473, 2.537], [6.902, 7.548, 8.394], [6.913, 5.124, 3.389], [5.691, 8.115, 5.607], [4.806, 3.619, 6.652], [6.84, 2.196, 2.604], [6.853, 6.948, 2.071], [5.951, 1.568, 1.502], [3.803, 2.071, 0.482], [2.217, 6.743, 5.414], [6.047, 8.591, 8.571], [9.326, 5.826, 5.757], [3.41, 4.856, 8.928], [9.43, 7.76, 7.035], [7.816, 9.241, 5.875], [7.571, 9.071, 1.403], [4.479, 5.865, 4.633], [1.279, 5.637, 5.231], [1.138, 7.54, 1.575], [7.233, 4.956, 8.038], [8.204, 2.128, 5.6], [7.08, 0.839, 0.71], [4.745, 4.744, 9.238], [5.187, 8.66, 2.314], [6.484, 8.208, 1.903], [9.169, 3.288, 6.04], [2.182, 8.541, 1.937], [3.581, 6.791, 5.339], [5.605, 3.61, 9.376], [0.817, 3.193, 5.07], [3.053, 6.234, 8.981], [5.957, 5.875, 2.519], [8.277, 6.521, 1.957], [1.675, 4.378, 5.014]], "H": [[4.173, 4.831, 4.629], [1.284, 2.395, 1.887], [1.534, 6.563, 1.857], [5.43, 5.904, 5.127], [2.593, 5.573, 3.121], [9.116, 5.14, 3.406], [3.652, 2.929, 4.31], [8.033, 8.54, 0.566], [4.604, 4.607, 7.046], [8.555, 1.933, 4.583], [6.307, 7.24, 5.67], [6.731, 5.684, 6.158], [5.729, 5.227, 1.67], [4.754, 2.875, 7.435], [5.251, 2.35, 3.759], [0.413, 2.976, 4.084], [7.992, 6.907, 4.223], [0.318, 3.63, 0.147], [3.271, 5.712, 1.515], [7.264, 2.822, 8.383], [8.378, 2.42, 9.437], [6.591, 4.116, 3.539], [4.034, 9.199, 8.952], [2.712, 4.217, 4.82], [8.459, 6.305, 0.897], [1.808, 1.585, 3.241], [5.836, 4.196, 5.021], [7.508, 0.54, 8.135], [3.82, 4.426, 2.57], [4.257, 8.209, 7.525], [1.402, 2.325, 5.349], [3.972, 3.402, 6.004], [9.208, 1.133, 0.705], [7.713, 4.238, 0.928], [9.477, 0.259, 2.329], [8.966, 2.211, 2.784], [1.441, 3.839, 2.927], [0.57, 5.157, 0.914], [0.176, 7.377, 3.41], [7.938, 7.782, 8.259], [9.386, 7.185, 9.389], [4.676, 0.996, 3.107], [8.288, 5.085, 8.281], [6.938, 5.637, 4.33], [4.228, 7.304, 0.893], [8.253, 9.201, 3.467], [5.897, 1.202, 8.39], [1.75, 7.662, 5.743], [9.017, 3.309, 8.144], [2.866, 9.409, 6.262], [2.378, 3.68, 1.481], [8.177, 4.399, 4.737]]}}, "run_times": ["melt and quenches on learned NEPs in LAMMPS, and an anneal on PET-MAD-S 1.6, 6 runs (136 to 137 atoms): 8,360 to 8,798 s each on 4 vCPUs (AMD EPYC).", "r²SCAN+rVV10 relaxation in VASP, 6 runs (136 to 137 atoms): 298 to 541 s each on 16 vCPUs (AMD EPYC, Intel Xeon).", "r²SCAN response to a field in VASP, with no result, 2 runs: 2,312 to 3,628 s each on 16 vCPUs (AMD EPYC, Intel Xeon).", "r²SCAN+rVV10 elastic constants in VASP, 6 runs (136 to 137 atoms): 654 to 1,258 s each on 16 vCPUs (AMD EPYC, Intel Xeon).", "HSE06 levels in VASP, 4 runs (136 to 137 atoms): 48 to 93 s each on 16 vCPUs (AMD EPYC, Intel Xeon).", "r²SCAN optical spectrum in VASP, 4 runs (136 to 137 atoms): 237 to 426 s each on 16 vCPUs (AMD EPYC, Intel Xeon).", "r²SCAN response to a field in VASP, 2 runs (137 atoms): 815 to 1,288 s each on 16 vCPUs (AMD EPYC).", "r²SCAN+rVV10 force constants in VASP (137 atoms): 936 s on 16 vCPUs (AMD EPYC).", "r²SCAN+rVV10 force constants in VASP, with no result: 425 s on 16 vCPUs (Intel Xeon)."]}